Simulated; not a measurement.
{"formula": "MnRuIrGe", "space_group": "F-43m", "property": "Bader charges", "method": {"name": "r²SCAN, with Bader's analysis of the density", "program": "our DFT code", "known_error": "In our tests on over 100 crystals, our DFT code's and VASP's mean charges of an element differed by 0.01 e in the median, and by about 0.3 e at most, in perchlorates, where our DFT code's match a calculation with all the electrons."}, "notes": ["A Bader charge is not an oxidation state: in a salt it's usually smaller, and in an alloy it also counts how the atoms share the space.", "Our own script averages the atoms' charges, and gives any maximum of the density on a bond between two like atoms of a non-metal or metalloid to those atoms.", "Electrons between the atoms, as in an electride, count as an atom's unless the density has a maximum there.", "The values leave out spin–orbit coupling.", "The remaining notes are on the crystal's structure and ground state.", "r²SCAN can give a metal moments that are too large, or that the real one lacks, and can choose the wrong order."], "caution": "The crystal's structure or ground state is in some doubt; see the notes after the results.", "structure": {"cell": {"a": 6.023}, "sites": [["Mn", "4a", 0, 0, 0], ["Ru", "4c", 0.25, 0.25, 0.25], ["Ir", "4d", 0.75, 0.75, 0.75], ["Ge", "4b", 0.5, 0.5, 0.5]], "relaxed_in": "r²SCAN", "starting_structure": "a calculated one from the Alexandria database"}, "values": {"mean_charges_e": {"Mn": 0.9, "Ru": -0.38, "Ir": -0.99, "Ge": 0.46}, "mean_basin_volumes_Å3": {"Mn": 9.3, "Ru": 15.4, "Ir": 18.0, "Ge": 11.9}}, "ground_state": {"method": "r²SCAN", "program": "our DFT code", "energy_above_hull_meV_per_atom": 19, "magnetic_order": "antiferromagnetic"}, "notes_on_the_results": {"notes": ["The remaining notes are on the crystal's structure and ground state.", "In its magnetic order, a distortion strains the crystal by up to 0.2% and shifts atoms by up to 0.03 Å, which is averaged out in the structure that is given."]}, "run_times": {"this_property": ["Our DFT code, r²SCAN single point with Bader charges (16 atoms, 1,024 k-points, spin-polarised): 81 s on 16 vCPUs (AMD EPYC)."]}}